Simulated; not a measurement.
{"material": "amorphous Hf₄₁La₃₇Sc₂₂ oxide", "family": "amorphous high-κ oxides", "design": {"base": "Hf", "second": "La", "second_percent": 37, "third": "Sc", "third_percent": 22, "fourth": null, "fourth_percent": 0, "nitrogen": 0}, "nominal_atomic_percent": {"Hf": 15.16, "La": 13.68, "O": 63.03, "Sc": 8.13}, "method": "The learned potential PET-MAD-S 1.6 cooled 6 melts of about 100 atoms (starting temperature 4300 to 4500 K) at 95 to 99 K/ps, with its pressure corrected to DFT's, to 45% of their starting temperature, and then to 300 K in a few ps. r²SCAN+rVV10 then relaxed each glass's atoms and volume at 0 K. Springs kept the hot anions from pairing. So fast a quench leaves more disorder than a real glass has, and the composition may really crystallise or unmix. VASP then calculated the cells in r²SCAN+rVV10 at one k-point, without spin. A cell counts as relaxed if no force is over 0.15 eV/Å. A learned potential proposes how the ions follow a strain or a field, and directions in which it slides are pinned. That can leave one cell's modulus a fifth too high. The moduli are Voigt's averages, an upper bound. Neighbours are counted within 1.32 times the cation's usual distance to its three nearest anions, and their means are over the cations. The mean bond length averages each kind of bond's median. The formation energy is from the elements' crystals and molecules, whose runs had their own cutoff and k-meshes, with no correction. The electrons' responses are plain r²SCAN's. The spectrum is of independent electrons on a finer mesh, with the empty bands raised by HSE06's shift. Tauc's line is fitted where α is 30,000 to 200,000 per cm, and no gap is given where it ends well below the cells' lowest transitions. The index is at 633 nm, from ε∞ in a finite field, with that spectrum's dispersion.", "check_against_measurements": {"summary": "Against measurements on dense films and bulk glasses of oxides and oxynitrides, this method's mean error, and its root-mean-square error in a change, were: density 1% low and 5% (45 cases); Young's modulus 18% low and 21% (29 cases); index 1% high and 3% (34 cases); dielectric constant κ 3% low and 37% (76 cases); Tauc gap 13% low and 23% (31 cases, and 1 with no value). Over amorphous materials of all sorts, they were 1% high and 2% for 50 bond lengths, and 1% high and 13% for 53 coordination numbers. No formation energy or thermal conductivity was compared.", "properties": {"density": {"bar": "met", "least_change_taken_as_resolved": "12%"}, "Young's modulus": {"bar": "missed, with an error in a change of 21% (23% among films), against a bar of 11% and 64% for predicting no change", "least_change_taken_as_resolved": "26%"}, "refractive index": {"bar": "missed, with an error in a change of 4.1% among films, against a bar of 3.5% and 19% for predicting no change", "least_change_taken_as_resolved": "7%"}, "dielectric constant κ": {"bar": "missed, with an error in a change of 37% (45% among films), against a bar of 15% and 90% for predicting no change", "least_change_taken_as_resolved": "57%"}, "Tauc gap": {"bar": "missed, with an error in a change of 23%, against a bar of 9% and 39% for predicting no change", "least_change_taken_as_resolved": "26%"}, "mean bond length": {"bar": "missed, with an error in a change of 2.7% among films, against a bar of 2% and 22% for predicting no change", "least_change_taken_as_resolved": "4%"}, "mean coordination number": {"bar": "missed, with an error in a change of 13% (15% among films), against a bar of 10% and 69% for predicting no change", "least_change_taken_as_resolved": "17%"}}}, "known_limit": "In the comparison with measurements, five of nine films with much La or Zr had a calculated κ of 1.6 to 1.8 times the measured one, though two of LaLuO₃ had a third too little. So a rise in κ that comes from adding either may not be real.", "density_g_per_cm3": {"mean": 7.061, "standard_error": 0.041, "cells": 6}, "youngs_modulus_gpa": {"mean": 111.68, "standard_error": 3.332, "cells": 6}, "refractive_index": {"mean": 2.065, "standard_error": 0.006, "cells": 4}, "static_dielectric_constant": {"mean": 22.077, "standard_error": 0.343, "cells": 4}, "tauc_gap_ev": {"mean": 5.435, "standard_error": 0.031, "cells": 4}, "mean_coordination": {"mean": 6.417, "standard_error": 0.032, "cells": 6}, "mean_bond_length_angstrom": {"mean": 2.26, "standard_error": 0.003, "cells": 6}, "formation_energy_ev_per_atom": {"mean": -3.767, "standard_error": 0.007, "cells": 6}, "reuss_lower_bound_on_youngs_modulus_gpa": 97.581, "neighbours": {"Hf": {"O": {"number": 6.011, "median_distance_angstrom": 2.087}}, "La": {"O": {"number": 7.241, "median_distance_angstrom": 2.495}}, "O": {"Hf": {"number": 1.439, "median_distance_angstrom": 2.087}, "La": {"number": 1.582, "median_distance_angstrom": 2.495}, "Sc": {"number": 0.745, "median_distance_angstrom": 2.097}}, "Sc": {"O": {"number": 5.776, "median_distance_angstrom": 2.097}}}, "spectrum": {"note": "Near and below the gap it includes the defect states that so fast a quench leaves.", "photon_energy_ev": [4.4, 4.9, 5.4, 5.9, 6.4, 6.9, 7.4, 7.9, 8.4], "epsilon_2": [0.0, 0.0, 0.039, 0.371, 1.49, 3.21, 4.528, 4.873, 4.941]}, "notes_on_the_results": {"remarks": ["HSE06's highest filled and lowest empty levels at Γ, which may be a defect's, lie 5.25, 5.24, 5.25, 5.23 eV apart in the cells. It puts the six levels on each side of the gap 1.15 eV further apart, on average, than r²SCAN does.", "Tauc's line is fitted to the cells' mean r²SCAN spectrum of independent electrons, raised by that much, where α is 30,000 to 200,000 cm⁻¹. α first reaches 10,000 cm⁻¹ at 5.55 eV and 100,000 cm⁻¹ at 6.20 eV.", "The cells' own indices are 2.060, 2.079, 2.051, 2.069, and those cells' mean density is 7.040 g/cm³."]}, "run_times": ["melt and quench on the learned potential PET-MAD-S 1.6 (with VASP's single points, to correct its pressure), 6 runs (100 to 103 atoms): 10,520 to 15,045 s each on 4 vCPUs (AMD EPYC).", "r²SCAN+rVV10 relaxation in VASP, 6 runs (100 to 103 atoms): 404 to 1,246 s each on 16 vCPUs (AMD EPYC, Intel Xeon).", "r²SCAN response to a field in VASP, 4 runs (100 to 103 atoms): 2,213 to 4,396 s each on 16 vCPUs (AMD EPYC, Intel Xeon).", "r²SCAN+rVV10 force constants in VASP, 4 runs (100 to 103 atoms): 1,183 to 1,396 s each on 16 vCPUs (AMD EPYC, Intel Xeon).", "r²SCAN+rVV10 elastic constants in VASP, 6 runs (100 to 103 atoms): 1,448 to 4,766 s each on 16 vCPUs (AMD EPYC, Intel Xeon).", "HSE06 levels in VASP, 4 runs (100 to 103 atoms): 475 to 1,021 s each on 16 vCPUs (AMD EPYC).", "r²SCAN optical spectrum in VASP, 4 runs (100 to 103 atoms): 990 to 1,747 s each on 16 vCPUs (AMD EPYC, Intel Xeon)."]}